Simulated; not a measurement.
{"formula": "AgInI2", "space_group": "C2/m", "property": "effective masses", "method": {"name": "r²SCAN+rVV10 without spin–orbit coupling or phonons, as the bare bands' conductivity masses, averaged over each edge's carriers at 300 K", "program": "The DFT code and BoltzTraP2 26.3.1", "known_error": "In our tests against HSE06 with spin–orbit coupling, r²SCAN's mean masses were 8% off for the electrons of 12 semiconductors and 13% off for the holes of nine, which were mostly too light."}, "notes": ["A carrier's mass is the harmonic mean over directions.", "The distance to the next band is the least at one k-point, among the states within 0.1 eV of the edge.", "Spin–orbit coupling on its heavy atoms can change the masses markedly.", "Coordinates of k are in the reciprocal axes of the conventional cell.", "The remaining notes are on the crystal's structure and ground state.", "r²SCAN+rVV10 puts Cu's and Ag's filled d levels too high, so such a compound's gap is typically 1 to 2 eV too narrow, and can close."], "values": {"electron_mass_mₑ": 0.43, "electron_masses_by_direction_mₑ": {"along b": 0.32, "at 5° from the normal to the bc plane": 0.37, "at 5° from c": 0.92}, "electron_density_of_states_mass_mₑ": 0.49, "effective_density_of_conduction_states_at_300_K_per_cm3": 8.5e+18, "conduction_bottom_at": "zone-boundary point k = (1, 0, 0)", "distance_to_the_next_conduction_band_eV": 0.09, "hole_mass_mₑ": 0.51, "hole_masses_by_direction_mₑ": {"at 11° from the normal to the bc plane": 0.4, "along b": 0.45, "at 11° from c": 0.83}, "hole_density_of_states_mass_mₑ": 0.5, "effective_density_of_valence_states_at_300_K_per_cm3": 8.9e+18, "valence_top_at": "zone-boundary point k = (1, 0, 0)", "distance_to_the_next_valence_band_eV": 0.4}, "structure": {"cell": {"a": 16.354, "b": 4.685, "c": 8.879, "beta": 119.96}, "sites": [["Ag", "4i", 0.0985, 0, 0.1314], ["In", "4i", 0.3888, 0, 0.4849], ["I", "4i", 0.0417, 0, 0.7696], ["I", "4i", 0.2889, 0, 0.7316]], "relaxed_in": "r²SCAN+rVV10", "starting_structure": "a calculated one from the Alexandria database"}, "ground_state": {"method": "r²SCAN+rVV10", "program": "dft", "energy_above_hull_meV_per_atom": 84, "magnetic_order": "none"}, "run_times": {"this_property": ["r²SCAN+rVV10 single point with band energies, 6 runs (8 atoms, 36 k-points): from 8 s (bands at 55 k-points) to 19 s (bands at 320 k-points) on 16 vCPUs, summing to 83 s.", "BoltzTraP2, band interpolation and Boltzmann transport (8 atoms, 4 bands, 722 irreducible k-points): 28 s on 4 vCPUs (AMD EPYC).", "Together these used 24 vCPU-minutes."]}}